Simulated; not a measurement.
{"formula": "WMoSe4", "space_group": "P-3m1", "property": "phonon spectrum", "method": {"name": "harmonic phonons by finite displacements in r²SCAN+rVV10", "program": "The DFT code for the forces and phonopy 4.13 for the interpolation, with our own scripts for the force constants and sums", "known_error": "In our tests of r²SCAN on insulators without moments, the highest optical frequency at Γ, without any longitudinal shift, was typically 1.3% from the measured one (91 crystals) and the entropy at 298 K 1.2% (62), with nine in ten within about 6 and 4%, but one soft polar mode was 30% too low."}, "notes": ["The force constants are from frozen waves at 8 distinct wavevectors, on a superlattice that is at least 11 Å across.", "The LO–TO splitting is from Born charges and ε∞ found by perturbation theory with r²SCAN.", "The sums over the modes are given whether or not the crystal survives to each temperature, and leave out anharmonicity and thermal expansion.", "An instability between the calculated wavevectors could be missed, as could a weak one to a uniform strain.", "The Debye temperature is that of a Debye spectrum with the same mean frequency, and can lie far from the usual one, which rests on the sound waves.", "The dispersion's lines are in the reciprocal axes of the conventional cell, and run from Γ up to the wave that doubles the primitive cell. A point with * is interpolated, which is least sure for the lowest branches, and can make a real mode imaginary. At ζ = 0 the longitudinal modes have their shift for that direction.", "The values leave out spin–orbit coupling."], "caution": "Some of these results are doubtful; see the notes after them.", "values": {"has_imaginary_modes": null, "highest_frequency_cm-1": 355, "optical_frequencies_at_gamma_cm-1": [16, 16, 16, 16, 24, 24, 28, 28, 41, 169, 169, 169, 169, 175, 175, 176, 176, 244, 247, 248, 248, 248, 248, 252, 254, 287, 287, 287, 287, 308, 309, 354, 355], "frequencies_at_zone_boundary_cm-1": {"A": [8, 8, 9, 9, 14, 16, 21, 21, 23, 23, 35, 39, 169, 169, 169, 169, 175, 175, 176, 176, 244, 247, 248, 248, 248, 248, 252, 254, 287, 287, 287, 287, 309, 309, 355, 355], "M": [99, 100, 110, 111, 123, 126, 129, 131, 136, 140, 162, 164, 184, 185, 193, 194, 204, 207, 213, 216, 223, 223, 232, 232, 241, 241, 259, 259, 265, 266, 282, 282, 295, 295, 297, 298], "L": [99, 100, 110, 111, 123, 126, 129, 131, 136, 140, 162, 164, 184, 185, 193, 194, 204, 207, 213, 216, 223, 223, 232, 232, 241, 241, 259, 259, 265, 266, 282, 282, 295, 295, 297, 298]}, "dispersion_cm-1": {"(ζ, 0, 0)": {"ζ = 0": [0, 0, 0, 16, 16, 16, 16, 24, 24, 28, 29, 41, 169, 169, 169, 169, 175, 175, 176, 176, 244, 247, 248, 248, 248, 248, 252, 254, 287, 287, 287, 289, 308, 309, 354, 355], "ζ = 1/4*": [68, 69, 74, 75, 78, 80, 85, 87, 111, 112, 129, 131, 177, 178, 185, 186, 200, 202, 208, 210, 224, 224, 224, 225, 245, 245, 266, 267, 280, 281, 287, 288, 294, 295, 326, 327], "ζ = 1/2": [99, 100, 110, 111, 123, 126, 129, 131, 136, 140, 162, 164, 184, 185, 193, 194, 204, 207, 213, 216, 223, 223, 232, 232, 241, 241, 259, 259, 265, 266, 282, 282, 295, 295, 297, 298]}, "(ζ, ζ, 0)": {"ζ = 0": [0, 0, 0, 16, 16, 16, 16, 24, 24, 28, 29, 41, 169, 169, 169, 169, 175, 175, 176, 176, 244, 247, 248, 248, 248, 248, 252, 254, 287, 287, 287, 289, 308, 309, 354, 355], "ζ = 1/3": [101, 101, 127, 127, 130, 130, 143, 143, 144, 145, 164, 166, 197, 197, 205, 205, 208, 208, 208, 209, 216, 216, 218, 219, 249, 249, 253, 254, 258, 258, 277, 277, 288, 288, 301, 301], "ζ = 1/2": [99, 100, 110, 111, 123, 126, 129, 131, 136, 140, 162, 164, 184, 185, 193, 194, 204, 207, 213, 216, 223, 223, 232, 232, 241, 241, 259, 259, 265, 266, 282, 282, 295, 295, 297, 298]}, "(0, 0, ζ)": {"ζ = 0": [0, 0, 0, 16, 16, 16, 16, 24, 24, 28, 29, 41, 169, 169, 169, 169, 175, 175, 176, 176, 244, 247, 248, 248, 248, 248, 252, 254, 287, 287, 287, 287, 309, 309, 355, 355], "ζ = 1/4*": [4, 4, 8, 13, 13, 19, 19, 22, 23, 23, 33, 40, 169, 169, 169, 169, 175, 175, 176, 176, 244, 247, 248, 248, 248, 248, 252, 254, 287, 287, 287, 287, 309, 309, 355, 355], "ζ = 1/2": [8, 8, 9, 9, 14, 16, 21, 21, 23, 23, 35, 39, 169, 169, 169, 169, 175, 175, 176, 176, 244, 247, 248, 248, 248, 248, 252, 254, 287, 287, 287, 287, 309, 309, 355, 355]}}, "density_of_states": {"bin_width_cm-1": 20, "percent_of_modes": [0, 1, 2, 3, 5, 9, 9, 4, 3, 9, 14, 7, 9, 7, 13, 2, 1, 1]}, "mean_frequency_cm-1": 197, "mean_frequency_by_element_cm-1": {"W": 168, "Mo": 234, "Se": 196}, "debye_temperature_of_the_mean_frequency_K": 379, "widest_gap_cm-1": 0, "zero_point_energy_meV_per_atom": 36.7, "vibrational_free_energy_meV_per_atom": {"50 K": 36, "100 K": 34, "200 K": 18, "298 K": -8, "600 K": -129, "1000 K": -349}, "vibrational_entropy_J_per_K_mol_atoms": {"50 K": 2.4, "100 K": 8.6, "200 K": 20.8, "298 K": 29.6, "600 K": 46.2, "1000 K": 58.8}, "isochoric_heat_capacity_J_per_K_mol_atoms": {"50 K": 5.1, "100 K": 13.5, "200 K": 20.8, "298 K": 22.9, "600 K": 24.4, "1000 K": 24.8}, "isochoric_specific_heat_at_298_K_J_per_g_K": 0.231, "mean_on_site_force_constant_N_per_m": {"W": 374, "Mo": 356, "Se": 197}, "rms_displacement_along_one_axis_at_298_K_Å": null, "rms_displacement_along_one_axis_at_0_K_Å": null, "rms_displacement_by_axis_at_298_K_Å": null}, "structure": {"cell": {"a": 3.303, "c": 26.241}, "sites": [["W", "2d", "1/3", "2/3", 0.1252], ["Mo", "2d", "1/3", "2/3", 0.6247], ["Se", "2d", "1/3", "2/3", 0.3121], ["Se", "2d", "1/3", "2/3", 0.4384], ["Se", "2d", "1/3", "2/3", 0.8113], ["Se", "2d", "1/3", "2/3", 0.9382]], "relaxed_in": "r²SCAN+rVV10", "starting_structure": "a calculated one from the Alexandria database"}, "ground_state": {"method": "r²SCAN+rVV10", "program": "dft", "energy_above_hull_meV_per_atom": 1, "magnetic_order": "none"}, "notes_on_the_results": {"notes": ["The optical frequencies at Γ are without the shift of the longitudinal modes, which takes none above the highest.", "The zone's boundary is listed only where a wave doubles the cell. The softest mode there has 48% of its kinetic energy on W and 48% on Se, and moves the atoms mostly perpendicular to c.", "The spectrum has no gap wider than 6 cm⁻¹.", "A mode at Γ or on the zone's boundary is too soft, beside the calculation's noise, to be sure of its frequency or that it's real, so the displacements are unsettled and may be far off, and the sums at 50 to 200 K are less sure than the rest.", "The remaining notes are on the crystal's structure and ground state.", "At its size, the gap in r²SCAN+rVV10 is typically 20 to 40% too narrow, by our tests, and can be under half the real one."]}, "run_times": {"this_property": ["r²SCAN+rVV10 single point (12 atoms, 216 k-points): 24 s on 4 vCPUs (AMD EPYC).", "r²SCAN+rVV10 single point, 74 runs: from 17 s (12 atoms, 216 k-points) to 3.6 min (72 atoms, 36 k-points) on 16 vCPUs (AMD EPYC), summing to 1.9 h.", "r²SCAN DFPT permittivity and Born charges with their ground state (12 atoms, 144 k-points, further k-points of its own for the field's response): 42 s on 16 vCPUs (AMD EPYC).", "phonopy, phonon spectrum and thermal properties from given force constants (12 atoms): 4 s on 4 vCPUs (AMD EPYC).", "phonopy, phonon density of states from given force constants (12 atoms): 3 s on 4 vCPUs (AMD EPYC).", "phonopy, phonon dispersion from given force constants (12 atoms): 2 s on 4 vCPUs (AMD EPYC).", "Together these used 30 vCPU-hours."]}}